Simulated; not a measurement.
{"fragment": "IrF6", "formula": "IrF6", "face": "Ir(100)", "about": "Part of a network of reactions for the thermal atomic layer deposition of Ir on itself. The slab was cut from the crystal at rev-vdW-DF2's lattice (a = 3.859 Å), and is 7.7 Å thick, with its lowest 60% of atoms held. In rev-vdW-DF2 its surface energy is 22% above that of the lowest face that was tried, (111). In rev-vdW-DF2's tests of this slab with Cl, CO and an adatom, a finer k-mesh than the energies' moved an energy of adsorption by up to 0.009 eV (0.5%), a wider cell (where the site was the same) by 0.02 eV (0.9%), and more held layers by 0.06 eV (3.3%), where the percentages are of those energies' mean size. This face is as it was cut. A real clean Ir(100) takes on a denser, nearly hexagonal top layer, which many adsorbates undo, and which wasn't calculated.", "method": "Plane-wave PAW DFT. rev-vdW-DF2 made the structures and vibrations, from starts that learned potentials proposed, and r²SCAN+rVV10, optB88-vdW and RPBE are single points on those structures. optB88-vdW is close kin to rev-vdW-DF2, so their agreement shows little, and RPBE has no dispersion, so it binds large fragments too weakly. A star marks what is adsorbed. Each fragment is alone in its cell on a clean face, where a film that grows is crowded and rough. Energies are electronic, with no zero-point energy unless they say so. The slab is Ir80, with its lowest 48 atoms held, in a cell of 1.19 nm² by 25 Å, with a dipole correction. Its k-mesh is 2×2 shifted for structures and 3×3 shifted for energies, which are extrapolated from a Gaussian smearing of 0.2 eV. Each energy had a search for lower electronic states. rev-vdW-DF2's also tested for a magnet, and the other methods have spin only where it found one. Free molecules and solids were relaxed in rev-vdW-DF2 too, in cells and meshes of their own, and each method has one cutoff for them and the slab. Atoms count as bonded within 1.22 times the sum of their covalent radii plus 0.1 Å, and hollows of different stacking aren't told apart. Wavenumbers are with the slab held still, so by the reduced mass the stretch of a bond to one of its atoms is too low, by up to about half where that atom is much the lighter.", "search": "The learned potential PET-MAD relaxed 112 starts, which were made by bringing the free molecule down onto the face, and as that could put its centre on the slab, 72 more that were docked. It then tried 96 changes to the lowest. Another learned potential relaxed 144 more starts. DFT relaxed 5 of the proposed structures.", "known_errors": ["Against 9 binding energies of H, O and small molecules on Ru, Rh and Ir, derived from measurements, the mean absolute error was 0.33 eV (29% of the mean size) in rev-vdW-DF2, 0.49 (43%) in r²SCAN+rVV10, 0.33 (29%) in optB88-vdW and 0.29 (25%) in RPBE. In rev-vdW-DF2, all of them were too strong. RPBE's error is mostly that of NH₃ and two alkanes, which it binds too weakly or not at all. In rev-vdW-DF2, 7 differences between them of over 0.2 eV (0.61 on average) were 25% off, and 100% had the right sign. So rev-vdW-DF2 missed our pass mark (0.2 eV and 25%, with differences under 50% off and 85% right in sign). Trends between faces are barely tested. No measured case had a halogen, a precursor or a large ligand, or was on Mo or a compound.", "In all 26 whole reactions that were checked against tabulated enthalpies (of metal halides, carbonyls and RuO₄), all four methods put the way from the gaseous precursor to the film too far uphill, by a mean 1.6 to 1.9 eV a molecule (47% to 57% of the mean size). Their spread doesn't show this error, and how it's shared among the steps is unknown.", "A random 75 early fragments were searched again, about three times as hard and from another seed. In rev-vdW-DF2 that found a state over 0.1 eV lower (3% of a mean formation energy) in 6 of them, by at most 0.8 eV. The larger ones among them had had about 50 to 65 starts on PET-MAD, where later ones have 112."], "first_starts_that_became_something_else_on_PET-MAD": {"IrF5* + F*": 1}, "adsorption_energy_eV": {"reaction": "IrF6(g) → IrF6*", "unpaired_electrons_in_the_gas": 3, "rev-vdW-DF2": -2.39, "r²SCAN+rVV10": -2.87, "optB88-vdW": -2.58, "RPBE": -1.04, "range": "1.83 eV, 82% of their mean size (0.48 eV without RPBE)", "signs": "agree"}, "formation_energy_eV": {"reaction": "Ir(solid) + 6 HF(g) → IrF6* + 3 H2(g)", "rev-vdW-DF2": 3.6, "r²SCAN+rVV10": 3.03, "optB88-vdW": 3.01, "RPBE": 4.92, "range": "1.91 eV, 52% of their mean size (0.59 eV without RPBE)", "signs": "agree"}, "desorption": {"about": "Whole, by detailed balance with an ideal gas, assuming that every collision sticks with no barrier, on 15 sites a nm². It may react sooner. The adsorbate's atoms vibrate harmonically on a rigid slab, with imaginary modes and those under 50 cm⁻¹ raised to that, which understates the entropy of what is loosely bound.", "°C": [200, 300, 400], "rev-vdW-DF2_zero_point_change_on_adsorbing_eV": -0.02, "free_energy_of_adsorption_at_10_Pa_eV": {"rev-vdW-DF2": [-1.16, -0.91, -0.67], "r²SCAN+rVV10": [-1.64, -1.39, -1.15], "optB88-vdW": [-1.35, -1.1, -0.86], "RPBE": [0.19, 0.44, 0.68]}, "log10_rate_constant_per_s": {"rev-vdW-DF2": [-8.7, -4.4, -1.4], "r²SCAN+rVV10": [-13.8, -8.6, -5.0], "optB88-vdW": [-10.7, -6.1, -2.8], "RPBE": [5.7, 7.5, 8.7], "range": [19.5, 16.1, 13.7], "range_without_RPBE": [5.1, 4.2, 3.6]}}, "in_rev-vdW-DF2": {"bonded": "Ir to 1 Ir; F to 1 Ir (×3)", "bonds_to_the_slab_Å": {"Ir1–Ir(s)": [2.62], "F4–Ir(s)": [2.06], "F5–Ir(s)": [2.08], "F6–Ir(s)": [2.08]}, "own_bonds_Å": {"Ir1–F2": 1.9, "Ir1–F3": 1.88, "Ir1–F4": 2.09, "Ir1–F5": 2.18, "Ir1–F6": 2.18, "Ir1–F7": 1.88}, "bader_charge_e": -1.33, "bader_charges_e": {"Ir1": 1.84, "F2": -0.52, "F3": -0.47, "F4": -0.57, "F5": -0.57, "F6": -0.57, "F7": -0.47}, "work_function_eV": {"clean": 5.81, "with_it": 7.05}, "d_band_centre_of_the_bonded_atoms_when_clean_eV": -2.02, "largest_move_of_a_slab_atom_Å": 0.08, "wavenumbers_cm-1": "46 52 68 92 101 103 180 185 205 217 241 246 271 279 347 425 428 431 603 605 624", "poses_and_their_eV_above_it_on_the_structures_mesh": [["Ir to 1 Ir; F to 1 Ir (×3)", 0.0], ["F to 1 Ir (×2); F to 2 Ir", 0.08], ["F to 1 Ir (×3)", 0.09]], "structure_Å": "Ir1 0.00 0.00 2.63; F2 0.00 -1.80 3.26; F3 -1.32 0.69 3.79; F4 0.00 2.02 2.08; F5 -1.97 -0.65 1.95; F6 1.96 -0.65 1.95; F7 1.32 0.69 3.78; Ir(s) 0.00 -0.34 0.03; Ir(s) 0.00 2.43 0.06; Ir(s) -2.75 -0.35 0.05; Ir(s) 2.75 -0.35 0.05"}, "run_times": ["a search for a fragment's poses with the learned potential PET-MAD (87 atoms): 907 s on 16 vCPUs (AMD EPYC).", "relaxations with a learned potential, and not DFT (87 atoms): 20 s on one shared H100.", "rev-vdW-DF2 relaxation of a slab, 6 runs (80 to 87 atoms): 58 to 573 s each on 16 vCPUs (AMD EPYC, Intel Xeon).", "rev-vdW-DF2 single point on a slab, with a search for lower electronic states, 4 runs (80 to 87 atoms): 29 to 969 s each on 16 vCPUs (AMD EPYC, Intel Xeon).", "r²SCAN+rVV10 single point on a slab, with a search for lower electronic states, 2 runs (80 to 87 atoms): 193 to 482 s each on 16 vCPUs (AMD EPYC, Intel Xeon).", "optB88-vdW single point on a slab, with a search for lower electronic states, 2 runs (80 to 87 atoms): 49 to 72 s each on 16 vCPUs (AMD EPYC, Intel Xeon).", "RPBE single point on a slab, with a search for lower electronic states, 2 runs (80 to 87 atoms): 56 to 60 s each on 16 vCPUs (AMD EPYC).", "rev-vdW-DF2 force constants of an adsorbate by finite differences in the DFT code, 2 runs (87 atoms): 604 to 1,008 s each on 16 vCPUs (Intel Xeon)."]}